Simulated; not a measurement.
{"formula": "Ca3MgTe4", "space_group": "Cmmm", "property": "spin–orbit splittings at the band edges", "method": {"name": "r²SCAN with spin–orbit coupling", "program": "dft", "known_error": "In our tests on 11 semiconductors with no atom heavier than tellurium, r²SCAN's split-off energies were typically 5% under the measured ones (in Carrier and Wei, arXiv:cond-mat/0403409), while its gaps are usually too narrow, and its spin splittings have had only one test against measurement (Sakano et al., arXiv:1205.3005)."}, "notes": ["The bands, and so the gap, were made self-consistent with spin–orbit coupling, with no atom moved.", "The crystal has an inversion, which with time reversal keeps every level twofold, so no band's spins are split.", "The remaining notes are on the crystal's structure and ground state.", "The gap in r²SCAN+rVV10 is typically 20 to 30% too narrow, by our tests.", "With spin–orbit coupling a gap in r²SCAN+rVV10 is usually too narrow, so it needn't be nearer the real one than the gap without."], "structure": {"cell": {"a": 8.832, "b": 12.506, "c": 4.417}, "sites": [["Ca", "2a", 0, 0, 0], ["Ca", "4f", 0.25, 0.25, 0.5], ["Mg", "2b", 0.5, 0, 0], ["Te", "4h", 0.2632, 0, 0.5], ["Te", "4i", 0, 0.2558, 0]], "relaxed_in": "r²SCAN+rVV10", "starting_structure": "a calculated one, made by putting other elements into a structure from the Materials Project or the Crystallography Open Database and relaxing it with the learned potential PET-OMat"}, "values": {"r²SCAN_gap_without_the_coupling_eV": 2.04, "r²SCAN_gap_with_the_coupling_eV": 1.76, "valence_top_at": "Γ", "conduction_bottom_at": "Γ", "valence_split_off_energy_eV": 0.88, "valence_spin_splitting_meV": 0, "valence_spin_splitting_coefficient_α_eV_Å": 0, "conduction_spin_splitting_meV": 0, "conduction_spin_splitting_coefficient_α_eV_Å": 0}, "ground_state": {"method": "r²SCAN+rVV10", "program": "dft", "energy_above_hull_meV_per_atom": 30, "magnetic_order": "none"}, "notes_on_the_results": {"notes": ["Without the coupling, the valence edge at Γ has three levels within 30 meV. With it, the second pair of levels there lies 19 meV lower than the first, and the third 885 meV lower. That fits one threefold level which the crystal field has split, with a split-off energy of 876 meV, though the levels' orbitals weren't examined.", "Without the coupling, the conduction edge isn't a threefold level that lies clear of the other bands, so it gets no split-off energy."]}, "run_times": {"this_property": ["r²SCAN single point, 2 runs (8 atoms): 5 s (45 k-points) and 15 s (144 k-points) on 4 vCPUs (AMD EPYC).", "r²SCAN single point with band energies, 2 runs (8 atoms, 45 k-points): 13 s (bands at 21 k-points) and 27 s (bands at 72 k-points) on 4 vCPUs (AMD EPYC).", "r²SCAN+SOC single point with band energies (8 atoms, 45 k-points, with a search for the band edges over many further k-points): 10 s on 16 vCPUs (AMD EPYC).", "Together these used 6.7 vCPU-minutes."]}}